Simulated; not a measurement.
{"formula": "Ca3SnSe4", "space_group": "P4/mmm", "property": "band gap", "method": {"name": "HSE06, without phonons or spin–orbit coupling, but for the values that name the coupling", "program": "dft"}, "notes": ["The change that spin–orbit coupling makes to the gap is from HSE06 made self-consistent with it.", "In our tests on 16 gaps under 4 eV, HSE06 with the coupling was 0.2 eV narrower than measured on average, and it can be 1 eV narrower in an ionic crystal."], "values": {"band_gap_eV": 0.65, "gap_type": "direct", "valence_top_at": "X", "conduction_bottom_at": "X", "least_direct_gap_eV": 0.65, "band_gap_with_spin_orbit_eV": 0.59, "least_direct_gap_with_spin_orbit_eV": 0.59}, "structure": {"cell": {"a": 4.193, "c": 11.908}, "sites": [["Ca", "1a", 0, 0, 0], ["Ca", "2h", 0.5, 0.5, 0.2494], ["Sn", "1b", 0, 0, 0.5], ["Se", "1c", 0.5, 0.5, 0], ["Se", "1d", 0.5, 0.5, 0.5], ["Se", "2g", 0, 0, 0.2478]], "relaxed_in": "r²SCAN+rVV10", "starting_structure": "a calculated one, made by putting other elements into a structure from the Materials Project or the Crystallography Open Database and relaxing it with the learned potential PET-OMat"}, "ground_state": {"method": "r²SCAN+rVV10", "program": "dft", "energy_above_hull_meV_per_atom": 22, "band_gap_eV": 0.49, "band_gap_with_spin_orbit_eV": 0.44, "magnetic_order": "none"}, "notes_on_the_results": {"notes": ["The valence bands are as high at R, to within 0.01 eV."], "on_the_method": {"known_error": "In our tests on 27 semiconductors to which it gave under 1 eV, HSE06 missed the measured gap by 0.2 eV on average."}}, "run_times": {"this_property": ["HSE06 single point with band energies, 2 runs (8 atoms): 8 s (16 k-points, bands at 1 k-point) and 30 s (147 k-points, bands at 3 k-points) on 16 vCPUs (AMD EPYC).", "HSE06+SOC single point with band energies (8 atoms, 16 k-points, bands at 1 k-point): 43 s on 16 vCPUs (AMD EPYC).", "Together these used 22 vCPU-minutes."]}}